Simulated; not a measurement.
{"formula": "Na2Mg(CO3)2", "space_group": "R-3", "property": "relaxed structure and ground state", "method": {"name": "LAK", "program": "VASP 6.6.1", "in_general": "The crystal is relaxed with density functional theory in VASP, a plane-wave PAW code, using LAK, a meta-GGA functional, with spin. DFT starts from a learned potential's guess (PET-MAD or PET-OMat) where that lies near the starting structure, and from the starting structure too where the guess goes far. A few collinear magnetic orders are tried wherever a moment survives, and the relaxation keeps the starting symmetry unless such an order lowers it. All this is at 0 K, for perfectly ordered crystals, without zero-point energy, spin–orbit coupling, a Hubbard U or long-range dispersion forces. VASP gives the energies, forces and stresses, and our own optimiser moves the atoms and the cell, with the stress corrected for the finite cutoff."}, "values": {"volume_Å3_per_atom": 10.25, "density_g_per_cm3": 2.8, "formation_energy_eV_per_atom": -2.073, "band_gap_eV": 5.4, "least_direct_gap_eV": 5.55, "magnetic_order": "none"}, "structure": {"cell": {"a": 4.906, "c": 16.222}, "sites": [["Na", "6c", 0, 0, 0.1957], ["Mg", "3a", 0, 0, 0], ["C", "6c", 0, 0, 0.4097], ["O", "18f", 0.0425, 0.4465, 0.2555]], "relaxed_in": "LAK", "starting_structure": "a measured one from the Crystallography Open Database", "before_relaxation": {"space_group": "R-3", "cell": {"a": 4.942, "c": 16.406}, "sites": [["Na", "6c", 0, 0, 0.196], ["Mg", "3a", 0, 0, 0], ["C", "6c", 0, 0, 0.41], ["O", "18f", 0.0403, 0.4657, 0.2567]]}}, "measured": ["Measured at an unlisted temperature: a = 4.942 Å and c = 16.406 Å (American Mineralogist 58, 211, 1973; COD 9000298). The relaxed volume is 2.6% smaller. In the measured cell, the relaxed fractional coordinates put every atom within 0.11 Å of its measured place."], "notes_on_the_results": {"notes": ["Relaxed Na₂Mg(CO₃)₂: space group R-3, 11 atoms in the primitive cell, 10.25 Å³ per atom, 2.80 g/cm³", "Neighbours: Na has 6 O (3 at 2.31 and 3 at 2.52 Å) [3 more O at 2.99 Å]. Mg has 6 O at 2.07 Å [MgO₆ octahedron, angles 87 to 93°]. C has 3 O at 1.29 Å. O has 1 C at 1.29 Å, 1 Mg at 2.07 Å and 2 Na at 2.31 and 2.52 Å. The shortest Na–Na distance is 2.99 Å and Na–Mg 3.17 Å.", "Formation energy: −2.073 eV per atom, from bcc Na (space group Im-3m), hcp Mg (space group P6_3/mmc), graphite (space group P6_3/mmc) and O₂ molecules.", "Magnetism: no moments survive from a start with parallel spins.", "Band gap (LAK): 5.40 eV, indirect, from the zone-boundary point k = (0.5, 0, 0.5) to Γ. The least direct gap is 5.55 eV, at Γ. Here k is in the reciprocal axes of the conventional cell."]}, "run_times": {"this_calculation": ["VASP, LAK single point, 2 runs (11 atoms): 3.1 min (196 k-points) and 3.4 min (50 k-points, spin-polarised, light settings) on 4 vCPUs (AMD EPYC).", "The learned potential PET-OMat, finite-difference Hessian to precondition DFT's relaxation (11 atoms): 8 s on 4 vCPUs (AMD EPYC).", "VASP, LAK relaxation (11 atoms, 50 k-points, 5 steps): 7.5 min on 4 vCPUs (AMD EPYC).", "VASP, LAK single point with band energies (11 atoms, 98 k-points, bands at 170 k-points): 14 min on 4 vCPUs (AMD EPYC).", "Together these used 1.9 vCPU-hours."]}}